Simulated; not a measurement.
{"formula": "ZnSnN2", "space_group": "I-42d", "property": "surface energy and band edges", "of": {"face": "(0 0 1)", "terminations": ["Sn (out of ZnSn), with 2 N at 1.20 Å beneath it as cut", "Zn (out of ZnSn), with 2 N at 1.20 Å beneath it as cut"]}, "method": {"name": "r²SCAN on a slab, with HSE06 for the band edges that are marked so", "program": "dft", "known_error": "In our tests on ten faces, ionisation energies were on average 0.4 eV off in HSE06 and 0.8 in r²SCAN, and up to 1.1 and 1.7 too low (MgO), and seven faces' affinities 0.3 and 0.4 eV off on average, and up to 0.9 and 1.2; the surface energy is untested."}, "notes": ["The band edges given are the crystal's own.", "The surface stress is rough: in our test on one face of a metal, it went from 0.8 to 1.9 N/m with the mesh and the thickness.", "The cut shares one plane's atoms unevenly between the two sides, and a face that ends in a whole plane can have very different values.", "The cut breaks 8.9 Sn–N (2.07 Å) and 8.9 Zn–N (2.05 Å) bonds per nm², for the two new faces together.", "The slab's two sides differ, so its energy and stress are their means, and any pair of numbers is in the order of the terminations.", "The slab is bare and stoichiometric. A learned potential (PET-OMat) chose its cut and starting positions, from which r²SCAN relaxed it, with its middle held. A reconstruction may have been missed.", "The values leave out spin–orbit coupling."], "caution": "Some of these results are doubtful; see the notes after them.", "values": {"mean_surface_energy_J_per_m2": 2.57, "ionisation_energy_eV": [5.28, 5.12], "electron_affinity_eV": [4.89, 4.73], "ionisation_energy_hse06_eV": [5.68, 5.23], "electron_affinity_hse06_eV": [4.5, 4.05], "work_function_eV": [5.16, 5.0], "mean_tensile_surface_stress_averaged_over_directions_N_per_m": 0.3, "outer_atoms_move_out_from_slab_middle_A": [{"Sn": 0.15}, {"Zn": -0.54}]}, "measured": ["Measured on ZnSnN2 (Pna21): work function 4.04 eV (film, (001) face, UPS)."], "structure": {"cell": {"a": 4.745, "c": 9.575}, "sites": [["Zn", "4a", 0, 0, 0], ["Sn", "4b", 0, 0, 0.5], ["N", "8d", 0.2468, 0.25, 0.125]], "relaxed_in": "r²SCAN", "starting_structure": "a calculated one from the Open Quantum Materials Database", "slab": {"atoms": 40, "thickness_A": 23.9, "surface_cell": {"a": 4.75, "b": 4.75, "gamma": 90.0}}}, "ground_state": {"method": "r²SCAN", "program": "dft", "energy_above_hull_meV_per_atom": 8, "magnetic_order": "none"}, "notes_on_the_results": {"notes": ["The slab has no gap, because its faces have states of their own or charge passes between them. Moments or a larger reconstruction could open a gap and lower the energy.", "HSE06 was run on a mesh that is coarse for a slab with no gap, so its band edges are less sure.", "HSE06 changes the step in potential across the face by 0.5 eV, far more than usual, so its band edges are less sure.", "The remaining notes are on the crystal's structure and ground state.", "The crystal lies 8 meV per atom above another structure of this formula, one from the Materials Project in space group Pna2_1.", "In r²SCAN, a gap as narrow as this crystal's is often half the real one, or less."]}, "run_times": {"this_property": ["The learned potential PET-OMat, first guess at the structure, which DFT may not use (8 atoms): 6 s on 4 vCPUs (AMD EPYC).", "The learned potential PET-OMat, screening and relaxations of candidate slabs, 4 runs (at most 128 atoms): from 34 s (1 face) to 6.4 min (13 faces) on 16 vCPUs, summing to 9.2 min.", "r²SCAN relaxation in a fixed cell, 11 runs (cell with vacuum): from 19 s (24 atoms, 25 k-points, 5 steps) to 4.0 min (80 atoms, 35 k-points, 5 steps) on 16 vCPUs (AMD EPYC), summing to 15 min.", "r²SCAN single point, 20 runs: from 25 s (48 atoms, 12 k-points, cell with vacuum) to 6.2 min (80 atoms, 70 k-points, cell with vacuum) on 16 vCPUs (AMD EPYC), summing to 37 min.", "r²SCAN single point, 10 runs: from 13 s (8 atoms, 288 k-points) to 1.8 min (8 atoms, 2,160 k-points) on 4 vCPUs (AMD EPYC), summing to 7.5 min.", "r²SCAN single point with band energies, 2 runs (cell with vacuum): 3.1 min (48 atoms, 25 k-points, bands at 38 k-points) and 4.9 min (80 atoms, 72 k-points, bands at 18 k-points) on 16 vCPUs.", "r²SCAN single point with band energies, 2 runs (8 atoms, bands at 1 k-point): 7 s (147 k-points) and 7 s (6×6×6 k-mesh) on 4 vCPUs (AMD EPYC).", "HSE06 single point (8 atoms, 147 k-points): 16 s on 16 vCPUs (AMD EPYC).", "HSE06 single point, 4 runs (cell with vacuum): from 4.3 min (32 atoms, 9 k-points) to 70 min (48 atoms, 10 k-points) on 16 vCPUs (AMD EPYC), summing to 2.3 h.", "Together these used 56 vCPU-hours.", "These runs were for 6 cuts of its faces together."]}}